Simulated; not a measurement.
{"formula": "Co3Ni3Si2", "space_group": "R3m", "property": "magnetocrystalline anisotropy and orbital moments", "method": {"name": "r²SCAN with spin–orbit coupling, in the projected form, by second variation, summed by tetrahedra", "program": "dft", "known_error": "On 20 ferromagnetic metals in our tests, given their measured structures and orders, it had the measured easy direction for 16 and the anisotropy constant within a factor of two for 10, but another order can reverse its sign. r²SCAN has no unique form for spins that can tilt. On 60 random magnets with small cells, in the DFT code but with smearing, older PAW data and coarser k-meshes, the spin–orbit part in its multicollinear form, which we trust less, differed from the projected form's by a median of 21%, and had the other sign for 6. In the projected form, second variation came within 10% of self-consistent runs for 56 of the 58 of those that had both."}, "notes": ["The anisotropy field is 2K/M, the magnetic hardness is √(K/μ₀M²), and the bound on the energy product is for a coercivity as large as that field.", "The anisotropy is for 0 K, and includes the dipolar energy. We haven't tested the orbital moments against measurements.", "An element's sites are numbered as they come in the structure.", "The remaining notes are on the crystal's structure and ground state.", "r²SCAN puts the magnetic metals Cr, Fe and Co too low in energy beside many of their compounds, so one that has been made can seem unstable, most of all where that element is among its competing phases.", "r²SCAN can give a metal moments that are too large, or that the real one lacks, and can choose the wrong order."], "structure": {"cell": {"a": 3.921, "c": 19.174}, "sites": [["Co", "3a", 0, 0, 0], ["Co", "3a", 0, 0, 0.2478], ["Co", "3a", 0, 0, 0.4976], ["Ni", "3a", 0, 0, 0.3728], ["Ni", "3a", 0, 0, 0.7489], ["Ni", "3a", 0, 0, 0.8742], ["Si", "3a", 0, 0, 0.1235], ["Si", "3a", 0, 0, 0.6237]], "relaxed_in": "r²SCAN", "starting_structure": "a guess, made by putting other elements into another crystal's structure, and relaxing or resizing it with learned potentials"}, "values": {"anisotropy_constant_MJ_per_m3": 0.22, "anisotropy_energy_meV_per_magnetic_atom": 0.023, "easy_axis": "c", "direction_is_clear_of_the_k_point_error": true, "anisotropy_field_T": 0.71, "magnetic_hardness_parameter": 0.68, "bound_on_the_energy_product_kJ_per_m3": 117, "spin_magnetisation_T": 0.77, "orbital_moments_μB": {"spins along c": {"Co1": 0.056, "Co2": 0.045, "Co3": 0.041, "Ni1": 0.049, "Ni2": 0.016, "Ni3": 0.047, "Si1": -0.002, "Si2": -0.002}, "spins along a": {"Co1": 0.041, "Co2": 0.048, "Co3": 0.051, "Ni1": 0.037, "Ni2": 0.011, "Ni3": 0.051, "Si1": -0.002, "Si2": -0.002}}}, "ground_state": {"method": "r²SCAN", "program": "dft", "energy_above_hull_meV_per_atom": 97, "magnetic_order": "ferromagnetic"}, "notes_on_the_results": {"notes": ["Spin–orbit coupling is added to the collinear state by second variation. In r²SCAN the spin moments within atomic spheres are Co1 1.46, Co2 1.42, Co3 1.50, Ni1 0.58, Ni2 0.35, Ni3 0.73, Si2 −0.04 μB. The magnetic atoms are taken to be those of Co1, Co2, Co3, Ni1 and Ni3.", "The easy axis is c. Spins at right angles to it, along a, cost 0.0231 meV per magnetic atom more, so K = 0.217 MJ/m³, to within about 0.045 from the k-points and how they are summed.", "In meV per magnetic atom, the energy along a less that along c is made of +0.0197 from spin–orbit coupling in second variation with smearing, +0.0044 from removing the smearing and −0.0010 from the dipolar fields between the atoms (without a sample's shape). Half the change in each element's spin–orbit energy is Co −0.0133, Ni +0.0323, Si +0.0004. That splits what two elements cause together equally between them, and would add up to the first part if second order were exact.", "Orbital moments are means over a site's atoms, projected on orthogonalised (Löwdin) atomic orbitals, in second variation, and positive where parallel to the atom's spin.", "The dipolar part is summed over the spin density of the run without spin–orbit coupling. It leaves out each atom's field on itself, taking an atom to be all the points that lie nearest to it.", "In its projected form, r²SCAN sees the spin density only along the direction that is being tested, so a tilt of the spins away from that direction has no exchange field.", "The finest k-mesh has 4,000 points. The directions' energies are summed on it by tetrahedra, which have no smearing but converge more slowly with the k-mesh. The density, the spin and orbital moments and the elements' shares have a Gaussian smearing of 0.1 eV. The PAW data and the cutoff, of 561 eV, are the defaults of the DFT code."]}, "run_times": {"this_property": ["r²SCAN single point (8 atoms, 500 k-points, spin-polarised): 33 s on 4 vCPUs (Intel Xeon).", "NumPy and SciPy, dipolar sum over the spin density: 3 s on 4 vCPUs (Intel Xeon).", "r²SCAN single point with force-theorem magnetic anisotropy, continued from the converged state (8 atoms, 500 k-points, 4,000-point k-mesh for the non-self-consistent bands, spin-polarised): 4.4 min on 4 vCPUs (Intel Xeon).", "Together these used 20 vCPU-minutes."]}}